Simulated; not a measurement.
{"formula": "CrNiPd3", "space_group": "C2/c", "property": "orbital make-up of the electronic states", "method": {"name": "r²SCAN, with Löwdin's projections of the states", "program": "our DFT code", "known_error": "In our tests on 61 crystals, our DFT code and VASP agreed within 0.05 eV on a centre and 1 point on a share nine times in ten, but another choice of orbitals often changes a share by 10 to 60% of itself, and typically moves a centre by 0.1 eV, or by 0.3 for an early metal's d and 0.7 for a metal's p."}, "notes": ["Our DFT code projects the states on free atoms' orbitals, made orthogonal by Löwdin's method, and our own script averages over energy, so counts and shares are approximate.", "A shell's centre is the mean energy of the middle 80% of its filled states, over all its element's atoms, and its marks are the means around their 10% and 90% points. Its count includes its share of the bonds, so a formally empty shell has one too.", "Energies are from the Fermi level, and states are counted down to −12 eV, or −17 for Cr 3d. A shell may have gaps between its marks, so its centre is a mean and needn't be a level. Weight in a distant band can pull a mark far out, and the centre too.", "Densities of states are of both spins, and are converged to about 5%, except beside narrow peaks and in dips. Those at the Fermi level are averaged over about 0.1 eV, so beside a steep edge they take in its tail.", "The rest of the states lies in shells that aren't named, such as most elements' outer s, or in no orbital, as between the atoms. Most metals' empty p shells aren't projected on, so their neighbours' counts and shares take in part of that weight.", "The remaining notes are on the crystal's structure and ground state.", "r²SCAN puts the magnetic metals Cr, Fe and Co too low in energy beside many of their compounds, so one that has been made can seem unstable, most of all where that element is among its competing phases.", "r²SCAN can give a metal moments that are too large, or that the real one lacks, and can choose the wrong order."], "caution": "The crystal's structure or ground state is in some doubt; see the notes after the results.", "structure": {"cell": {"a": 4.601, "b": 13.846, "c": 4.599, "beta": 106.77}, "sites": [["Cr", "4e", 0, 0.1512, 0.25], ["Ni", "4e", 0, 0.3506, 0.25], ["Pd", "4e", 0, 0.5536, 0.25], ["Pd", "4e", 0, 0.7498, 0.25], ["Pd", "4e", 0, 0.9447, 0.25]], "relaxed_in": "r²SCAN", "starting_structure": "a calculated one from the Alexandria database"}, "values": {"filled_shells": {"Cr 3d": {"electrons_per_atom": 4.9, "centre_eV": -1.87, "lower_mark_eV": -4.5, "upper_mark_eV": -0.3}, "Ni 3d": {"electrons_per_atom": 8.7, "centre_eV": -1.97, "lower_mark_eV": -3.9, "upper_mark_eV": -0.6}, "Pd 4d": {"electrons_per_atom": 9.3, "centre_eV": -3.01, "lower_mark_eV": -4.8, "upper_mark_eV": -0.9}}, "states_at_the_fermi_level_per_eV_per_atom": 1.01, "mean_states_per_eV_per_atom_in_ranges_from_the_fermi_level": {"−1.5 to 0 eV": 1.55, "−0.3 to 0 eV": 1.19, "0 to 0.3 eV": 0.83, "0 to 1.5 eV": 0.53}, "shares_at_the_fermi_level_percent": {"Pd 4d": 41, "Cr 3d": 25, "Ni 3d": 25, "the rest": 9}, "states_at_the_fermi_level_per_eV_per_atom_of_its_element": {"Cr 3d": 1.27, "Ni 3d": 1.26, "Pd 4d": 0.7}}, "ground_state": {"method": "r²SCAN", "program": "our DFT code", "energy_above_hull_meV_per_atom": 72, "magnetic_order": "antiferromagnetic"}, "notes_on_the_results": {"notes": ["Within 1.5 eV of the Fermi level the density of states, per eV and atom and averaged over about 0.1 eV, is highest (1.90) at −1.15 eV. Within 1.5 eV of the Fermi level it is lowest (0.39) at +1.25 eV.", "The remaining notes are on the crystal's structure and ground state.", "The crystal's relaxation began in space group Cc with 10 atoms in the primitive cell, and ended within 0.03 Å of the higher symmetry of space group C2/c.", "In its magnetic order, a distortion strains the crystal by up to 0.2% and shifts atoms by up to 0.02 Å, which is averaged out in the structure that is given."]}, "run_times": {"this_property": ["Our DFT code, r²SCAN single point with density of states (20 atoms, 175 k-points, 1,080-point k-mesh for the density of states, spin-polarised): 9.3 min on 16 vCPUs (Intel Xeon)."]}}